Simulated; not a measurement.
{"conductor": "Ir (fcc)", "space_group": "Fm-3m (225)", "shape": "a free-standing wire along [110]", "atoms_in_the_bare_cut's_repeat": "Ir23", "nominal_diameter_nm_at_r²SCAN's_lattice": 1.24, "series": ["The wires of Ir (fcc) along [110]", "Conductors' bare wires of about 1.25 nm in diameter"], "about": "The ballistic conductance counts the channels that are open along the current, with the atoms at rest. It's the most that this perfect periodic structure could pass, with ideal contacts, and isn't a resistivity: a real line conducts far less once it's longer than a mean free path, and roughness can scatter its surface's states most.", "method": "Plane-wave PAW DFT in VASP, in r²SCAN, PBEsol, RPBE and PBEsol+SOC, at 450 eV, with the datasets Ir, about 11 Å of vacuum and no dipole correction. The structure is r²SCAN's, and in PBEsol and RPBE it's scaled evenly to that method's own bulk volume, without being relaxed again. PBEsol+SOC adds spin–orbit coupling to PBEsol's converged potential, without further self-consistency. The self-consistent run, which gives the work function, has a Gaussian smearing of 0.06 eV, and k-points that span 60 Å or more. In its fixed potential we took the bands and their slopes at 72 k-points in r²SCAN, on a mesh that is 3 times as fine near the Fermi level. Our own script then continued each level linearly across its cell of that mesh, found the chemical potential at 300 K, and averaged the number of open channels over the electrons' energies. The bulk's values are calculated likewise, along the same direction. The nominal diameter and cross-section are those of a cylinder that holds the conductor's atoms at the bulk's mean volume for an atom. The excess energy is at 0 K, over as much of the bulk crystal as its atoms make. 1 fΩ m² is 10⁻¹⁵ Ω m², and one quantum is 77.5 µS.", "structure_found_by": "Of the round cuts of about this diameter through the crystal, we took the one that breaks the fewest bonds for its girth, by a count of bonds and not by DFT. It keeps r²SCAN's bulk lattice along its axis, in the shortest repeat. PBEsol relaxed all its atoms, both as cut and from a shaken start with no symmetry. The shaken one ended no lower, to within 8 meV, so r²SCAN then relaxed the other. Longer repeats and other packings weren't searched, so it needn't be the lowest form, and a real wire might reconstruct or break up. r²SCAN's relaxation has 0.1 eV of smearing, and k-points that span 40 Å or more. With those it also tried a start with parallel moments and one with mixed signs. The cell is 0.018 eV lower with moments, so it was relaxed again with them, and the other methods start from those. Each method's final run also started from larger moments, whose state is taken, with no further relaxation, if it's over 3 meV lower. r²SCAN was also searched again with its final run's settings, from parallel and mixed moments, and the lowest settled state is taken if it's over 3 meV lower, in that method alone and with no further relaxation. Another magnetic order may be lower still.", "tests": "Our sums gave free electrons' exact conductance within 1% in one, two and three dimensions, but they can miscount at a node or a small gap, usually upwards, unless the mesh there is very fine. Several metals' bulk conductances are within about 1% of those that a second code, our DFT code, gave by another method, and CoSi's and CuAl2's within 3%. A finer mesh moved most tested bulks' by at most about 1%. In six wires, of Cu, Ru, Mo, NiAl, CoSi and NbAs, a cutoff of 600 eV, 5 Å more vacuum or denser k-points in the self-consistent run moved r²SCAN's conductance by at most 1.3%, its excess energy by 0.2% and its work function by 0.09 eV (2%). Two other settings matter more. ", "lab_check": "The conductance hasn't been checked against measurements. The work functions missed our check, on 24 clean faces of ten elements, in films of 1.5 nm or more, against Derry, Kern and Worth's recommended values (as arXiv:1902.07811 quotes them). On average r²SCAN's were 0.28 eV (5.9%) off, PBEsol's 0.20 eV (4.2%) and RPBE's 0.41 eV (8.7%), mostly too low, where our mark was 5%. Their changes between faces were 38 to 43% off, against a mark of 35%, though about 89% had the right sign.", "doubts": ["Some of these results are doubtful; see the notes after them."], "results": {"r²SCAN": {"ballistic_conductance_along": {"[110]": {"in_quanta_of_2e2_over_h": 25.5, "per_area_of_the_cross_section_per_fOhm_m2": 1.64, "the_bulk's_per_fOhm_m2": 2.01, "over_the_bulk's": 0.817, "quanta_with_the_chemical_potential_shifted_by_eV": {"-0.2": 25.8, "-0.1": 26.2, "+0.1": 27.0, "+0.2": 25.7}, "percent_in_the_up_spin": 52, "conductivity_over_the_bulk's_if_all_states_had_one_lifetime": 0.548}}, "density_of_states_at_the_chemical_potential_per_eV_and_atom_of_the_conductor": 1.05, "the_bulk's_density_of_states": 0.876, "work_function_eV": 5.29, "excess_energy_eV_per_atom": 0.854, "excess_energy_per_nominal_surface_J_m2": 2.97, "moments_in_the_atoms'_spheres_muB": {"least": -0.28, "most": 0.36, "sum": 0.34}}, "PBEsol": {"lengths_scaled_by": 0.9951, "ballistic_conductance_along": {"[110]": {"in_quanta_of_2e2_over_h": 27.5, "per_area_of_the_cross_section_per_fOhm_m2": 1.78, "the_bulk's_per_fOhm_m2": 2.04, "over_the_bulk's": 0.873, "quanta_with_the_chemical_potential_shifted_by_eV": {"-0.2": 25.5, "-0.1": 25.7, "+0.1": 26.2, "+0.2": 25.6}, "conductivity_over_the_bulk's_if_all_states_had_one_lifetime": 0.528}}, "density_of_states_at_the_chemical_potential_per_eV_and_atom_of_the_conductor": 1.42, "the_bulk's_density_of_states": 0.895, "work_function_eV": 5.38, "excess_energy_eV_per_atom": 0.902, "excess_energy_per_nominal_surface_J_m2": 3.16, "moments_in_the_atoms'_spheres_muB": "none"}, "RPBE": {"lengths_scaled_by": 1.0091, "ballistic_conductance_along": {"[110]": {"in_quanta_of_2e2_over_h": 26.7, "per_area_of_the_cross_section_per_fOhm_m2": 1.68, "the_bulk's_per_fOhm_m2": 1.99, "over_the_bulk's": 0.844, "quanta_with_the_chemical_potential_shifted_by_eV": {"-0.2": 25.3, "-0.1": 25.1, "+0.1": 25.9, "+0.2": 25.5}, "conductivity_over_the_bulk's_if_all_states_had_one_lifetime": 0.511}}, "density_of_states_at_the_chemical_potential_per_eV_and_atom_of_the_conductor": 1.49, "the_bulk's_density_of_states": 0.967, "work_function_eV": 5.12, "excess_energy_eV_per_atom": 0.723, "excess_energy_per_nominal_surface_J_m2": 2.47, "moments_in_the_atoms'_spheres_muB": "none"}, "PBEsol+SOC": {"lengths_scaled_by": 0.9951, "ballistic_conductance_along": {"[110]": {"in_quanta_of_2e2_over_h": 22.6, "per_area_of_the_cross_section_per_fOhm_m2": 1.47, "the_bulk's_per_fOhm_m2": 1.94, "over_the_bulk's": 0.755, "quanta_with_the_chemical_potential_shifted_by_eV": {"-0.2": 20.6, "-0.1": 21.9, "+0.1": 21.0, "+0.2": 22.2}, "conductivity_over_the_bulk's_if_all_states_had_one_lifetime": 0.376}}, "density_of_states_at_the_chemical_potential_per_eV_and_atom_of_the_conductor": 1.49, "the_bulk's_density_of_states": 0.91}}, "agreement_on_the_conductance_per_area": {"[110]": {"range_across_methods_as_percent_of_their_mean": 19, "it_is": "below the bulk's in every method"}}, "inside_the_wire": {"about": "In r²SCAN. The shares of the conductance along [110] weigh each state by its projections on the atoms' spheres, which favour d orbitals.", "a_bond_joins_atoms_of_the_ideal_cut_within_A": 3.27, "percent_of_the_bulk's_bonds_lost": 20, "mean_change_in_a_bond's_length_percent": -1.3, "widest_distance_across_between_nuclei_A": 11.5, "percent_of_atoms_that_lost_a_bond": 61, "percent_of_the_conductance_on_those": 66}, "structure_in_r²SCAN": {"repeat_A": [[2.724, 0.0, 0.0]], "currents'_directions": {"[110]": [1.0, 0.0, 0.0]}, "atoms_A": [["Ir", 0.0, 5.725, 9.916], ["Ir", 1.362, 6.497, 12.103], ["Ir", 1.362, 4.953, 7.729], ["Ir", 1.362, 8.045, 9.915], ["Ir", 1.362, 3.405, 9.917], ["Ir", 0.0, 4.16, 12.13], ["Ir", 0.0, 7.29, 7.702], ["Ir", 0.0, 8.838, 12.117], ["Ir", 0.0, 2.612, 7.715], ["Ir", 1.362, 4.955, 14.318], ["Ir", 1.362, 6.495, 5.514], ["Ir", 1.362, 9.618, 7.722], ["Ir", 1.362, 1.832, 12.11], ["Ir", 0.0, 7.263, 14.304], ["Ir", 0.0, 4.187, 5.528], ["Ir", 0.0, 10.375, 9.903], ["Ir", 0.0, 1.075, 9.929], ["Ir", 0.0, 2.671, 14.235], ["Ir", 0.0, 8.779, 5.597], ["Ir", 1.362, 9.518, 14.254], ["Ir", 1.362, 11.079, 12.046], ["Ir", 1.362, 0.371, 7.786], ["Ir", 1.362, 1.932, 5.578]], "their_moments_muB": [0.04, -0.02, -0.02, -0.02, -0.02, -0.13, -0.13, 0.1, 0.1, -0.11, -0.11, -0.11, -0.11, 0.05, 0.05, 0.05, 0.05, -0.3, -0.3, 0.28, 0.28, 0.28, 0.28]}, "notes_on_the_results": {"doubts": ["It has moments in r²SCAN, unlike the bulk in these runs. r²SCAN tends to overestimate a metal's moments, so they may be too large or spurious.", "The methods differ by over half on the largest moment, which is part of their spread.", "Its moments gain only 18 meV, on few k-points, and weren't checked on denser ones, which removed some such gains in other wires.", "In r²SCAN a start from larger moments didn't settle or gave no result."]}, "run_times": ["r²SCAN relaxation of a bulk crystal, in VASP, 2 runs (1 atoms): 13 to 29 s each on 16 vCPUs (AMD EPYC).", "r²SCAN bands of a bulk crystal, in VASP (1 atoms): 200 s on 16 vCPUs (AMD EPYC).", "PBEsol relaxation of a bulk crystal, in VASP, 2 runs (1 atoms): 6 to 26 s each on 16 vCPUs (AMD EPYC).", "PBEsol bands of a bulk crystal, in VASP (1 atoms): 95 s on 16 vCPUs (AMD EPYC).", "RPBE relaxation of a bulk crystal, in VASP, 2 runs (1 atoms): 7 to 15 s each on 16 vCPUs (AMD EPYC).", "RPBE bands of a bulk crystal, in VASP (1 atoms): 379 s on 16 vCPUs (AMD EPYC).", "PBEsol bands with spin–orbit coupling of a bulk crystal, in VASP (1 atoms): 740 s on 16 vCPUs (AMD EPYC).", "PBEsol relaxation of a wire, in VASP, 2 runs (23 atoms): 378 to 403 s each on 32 vCPUs (AMD EPYC).", "r²SCAN relaxation of a wire, in VASP, 2 runs (23 atoms): 558 to 990 s each on 32 vCPUs (AMD EPYC, Intel Xeon).", "r²SCAN single point of a wire, in VASP, 5 runs (23 atoms): 795 to 1,961 s each on 32 vCPUs (AMD EPYC).", "r²SCAN bands of a wire, in VASP (23 atoms): 5,390 s on 32 vCPUs (AMD EPYC).", "r²SCAN single point of a bulk crystal, in VASP (1 atoms): 60 s on 16 vCPUs (AMD EPYC).", "PBEsol bands of a wire, in VASP (23 atoms): 2,055 s on 32 vCPUs (AMD EPYC).", "PBEsol single point of a wire, in VASP (23 atoms): 354 s on 32 vCPUs (Intel Xeon).", "PBEsol single point of a bulk crystal, in VASP (1 atoms): 30 s on 16 vCPUs (AMD EPYC).", "RPBE bands of a wire, in VASP (23 atoms): 2,641 s on 32 vCPUs (AMD EPYC).", "RPBE single point of a wire, in VASP (23 atoms): 795 s on 32 vCPUs (AMD EPYC).", "RPBE single point of a bulk crystal, in VASP (1 atoms): 32 s on 16 vCPUs (AMD EPYC).", "PBEsol bands with spin–orbit coupling of a wire, in VASP (23 atoms): 4,236 s on 32 vCPUs (AMD EPYC)."]}